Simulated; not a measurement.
{"material": "amorphous Ta₅₆Au₃₅Ti₉", "nominal_atomic_percent": {"Au": 35.0, "Ta": 56.0, "Ti": 9.0}, "how_its_cells_were_made": "The learned potential PET-MAD-S 1.6 cooled 6 melts of about 100 atoms (starting temperature 2600 to 2800 K) at 21 to 180 K/ps, with its pressure corrected to DFT's, to 45% of their starting temperature, and then to 300 K in a few ps. VASP, in r²SCAN at one k-point, without spin, then relaxed each glass's atoms and volume at 0 K. So fast a quench leaves more disorder than a real glass has, and the composition may really crystallise or unmix.", "cell": "Number 2 of 6. One cell's values scatter about the glass's.", "atoms_in_the_cell": {"Au": 35, "Ta": 57, "Ti": 9}, "structure": {"method": "A learned potential's quench, relaxed in r²SCAN by VASP.", "cubic_cell_side_angstrom": 12.212, "positions_angstrom": {"Au": [[5.22, 3.05, 1.57], [6.68, 0.61, 6.36], [1.7, 4.25, 8.64], [2.62, 1.67, 8.44], [9.11, 1.23, 5.21], [2.67, 2.94, 11.16], [8.54, 0.52, 8.63], [7.62, 2.73, 12.08], [8.31, 10.78, 5.13], [0.78, 1.03, 11.34], [7.14, 2.98, 8.46], [4.02, 11.82, 3.1], [6.68, 10.92, 2.8], [4.41, 6.66, 9.38], [0.16, 9.21, 4.54], [6.47, 11.88, 10.51], [0.04, 3.96, 11.31], [7.01, 7.98, 5.92], [2.6, 5.14, 4.28], [8.47, 0.66, 2.18], [10.96, 11.47, 4.15], [7.32, 5.63, 1.1], [1.09, 11.98, 6.14], [7.05, 8.16, 2.68], [11.97, 1.98, 8.52], [5.2, 0.97, 8.59], [1.77, 10.48, 2.09], [4.04, 10.26, 0.02], [3.88, 10.82, 8.08], [10.09, 4.68, 2.12], [0.81, 2.41, 1.5], [9.51, 8.22, 4.32], [4.46, 4.95, 11.82], [4.53, 3.91, 8.98], [1.22, 11.63, 9.08]], "Ta": [[6.14, 5.44, 6.88], [9.63, 7.34, 1.28], [9.63, 2.67, 10.12], [3.8, 0.32, 5.75], [4.21, 8.26, 7.26], [5.6, 9.34, 10.01], [4.66, 7.23, 4.74], [4.76, 6.23, 2.15], [10.19, 9.69, 11.83], [1.47, 9.61, 7.31], [6.03, 1.37, 3.88], [10.0, 4.05, 4.72], [11.34, 5.02, 8.96], [11.46, 6.5, 3.92], [10.73, 1.84, 3.02], [10.66, 11.56, 7.34], [1.27, 7.06, 8.46], [7.19, 9.8, 0.2], [1.29, 0.6, 3.63], [11.61, 9.57, 9.15], [1.85, 7.32, 5.75], [0.15, 5.99, 1.22], [2.05, 7.56, 3.07], [2.1, 5.91, 10.95], [7.46, 3.38, 5.6], [9.24, 10.11, 2.28], [4.42, 9.08, 2.5], [2.5, 4.57, 1.43], [9.28, 6.07, 6.57], [5.24, 4.36, 4.18], [2.85, 9.87, 4.84], [0.1, 4.98, 6.27], [7.76, 3.28, 2.77], [8.55, 5.21, 9.01], [2.54, 8.9, 10.09], [12.05, 7.59, 11.23], [9.8, 3.23, 7.33], [5.53, 10.18, 5.15], [9.68, 5.12, 11.59], [8.03, 7.5, 11.16], [10.84, 12.1, 10.29], [10.01, 7.48, 9.21], [2.06, 2.71, 6.01], [7.16, 7.64, 8.55], [8.57, 10.05, 9.6], [10.43, 2.27, 0.39], [5.74, 0.38, 0.82], [11.71, 1.91, 5.58], [5.25, 7.59, 12.02], [0.87, 10.42, 11.67], [4.82, 2.8, 6.43], [2.35, 7.97, 0.55], [7.59, 5.86, 4.12], [9.31, 9.17, 7.05], [3.28, 2.4, 3.53], [3.06, 0.87, 0.89], [11.39, 11.85, 1.18]], "Ti": [[6.65, 5.04, 10.51], [11.52, 7.77, 6.67], [6.7, 10.48, 7.65], [3.38, 5.34, 6.84], [3.46, 12.15, 10.54], [8.67, 12.17, 11.93], [5.2, 2.2, 11.1], [0.49, 3.8, 3.65], [11.9, 8.85, 1.76]]}}, "density": {"method": "The volume that VASP's r²SCAN gave after the learned potential's quench.", "known_error": "Against 31 measured amorphous metals it was 3% high on average, and its root-mean-square error in a change was 9%.", "g_per_cm3": 16.1}, "resistivity": {"method": "Calculated by the Kubo–Greenwood formula, in r²SCAN without spin, by our plane-wave PAW DFT code, at 500 eV on a shifted 3×3×3 mesh. The formula's delta function is broadened to a half-width of 0.1 eV at 1/e of its height. The conductivity is averaged over the axes. The structure is VASP's relaxed one, with no thermal motion, so the temperature enters only by the Fermi function. Spin–orbit coupling, localisation beyond the cell, and a real sample's impurities, voids and surfaces are left out.", "known_error": "It narrowly missed our bar on 93 measured amorphous metals with under 40% of Mn, Fe and Co. It was about 10% low on average, and the root-mean-square error of the logarithm was 26% (32% among films), against 53% for one constant. By a split made afterwards, the 71 that are based on transition metals give 21% against 28%, with 83% of clearly different pairs in the right order, where our bar is 85%. All ten that measure over 300 µΩ cm came out at 0.4 to 0.7 of that. Only one of the 93 held nitrogen, and none was a boride or phosphide of an early transition metal.", "at_300_k_microohm_cm": 164.0, "at_other_broadenings_microohm_cm": {"0.05 eV": 172.0, "0.2 eV": 161.0, "0.4 eV": 158.0}, "notes_on_the_results": {"cautions": ["Among the checked alloys that were calculated at 100 to 200 µΩ cm, one constant did as well as this method (22%), so a small difference from another such alloy may not be real."]}}, "density_of_states": {"method": "Our sums over the same levels, in r²SCAN without spin, by our plane-wave PAW DFT code, each broadened by exp(−x²/s²) with s = 0.15 eV, and counting both spins.", "known_error": "It wasn't checked against measurements. A measured Sommerfeld coefficient is larger than the bare one, by the electrons' coupling to vibrations and spins.", "at_the_fermi_level_per_ev_and_atom": 0.78}, "run_times": ["r²SCAN ground state and Kubo–Greenwood sums in our DFT code (101 atoms): 451 s on 16 vCPUs (AMD EPYC)."]}